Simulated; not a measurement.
{"formula": "Ba2GeSe4", "space_group": "Ama2", "property": "effective masses", "method": {"name": "r²SCAN+rVV10 without spin–orbit coupling or phonons, as the bare bands' conductivity masses, averaged over each edge's carriers at 300 K", "program": "The DFT code and BoltzTraP2 26.3.1", "known_error": "In our tests against HSE06 with spin–orbit coupling, r²SCAN's mean masses were 8% off for the electrons of 12 semiconductors and 13% off for the holes of nine, which were mostly too light."}, "notes": ["A carrier's mass is the harmonic mean over directions.", "The distance to the next band is the least at one k-point, among the states within 0.1 eV of the edge.", "Coordinates of k are in the reciprocal axes of the conventional cell.", "The remaining notes are on the crystal's structure and ground state.", "The gap in r²SCAN+rVV10 is typically 20 to 30% too narrow, by our tests."], "structure": {"cell": {"a": 10.622, "b": 10.914, "c": 7.735}, "sites": [["Ba", "4a", 0, 0, 0], ["Ba", "4b", 0.25, 0.1874, 0.4446], ["Ge", "4b", 0.25, 0.2773, 0.9634], ["Se", "4b", 0.25, 0.0847, 0.8208], ["Se", "4b", 0.25, 0.4247, 0.7375], ["Se", "8c", 0.0652, 0.2895, 0.1341]], "relaxed_in": "r²SCAN+rVV10", "starting_structure": "a calculated one from the Open Quantum Materials Database"}, "values": {"electron_mass_mₑ": 0.53, "electron_masses_by_direction_mₑ": {"along c": 0.42, "along a": 0.52, "along b": 0.72}, "electron_density_of_states_mass_mₑ": 0.51, "effective_density_of_conduction_states_at_300_K_per_cm3": 9.2e+18, "conduction_bottom_at": "zone-boundary point k = (0, 1, 0)", "distance_to_the_next_conduction_band_eV": 0.51, "hole_mass_mₑ": 1.4, "hole_masses_by_direction_mₑ": {"along c": 1.2, "along a": 1.4, "along b": 1.8}, "hole_density_of_states_mass_mₑ": 1.7, "effective_density_of_valence_states_at_300_K_per_cm3": 5.7e+19, "valence_top_at": "Γ", "distance_to_the_next_valence_band_eV": 0.0}, "ground_state": {"method": "r²SCAN+rVV10", "program": "dft", "energy_above_hull_meV_per_atom": 37, "magnetic_order": "none"}, "notes_on_the_results": {"notes": ["The remaining notes are on the crystal's structure and ground state.", "The crystal lies 37 meV per atom above another structure of this formula, a measured one (COD 7222505) in space group P2_1/m."]}, "run_times": {"this_property": ["r²SCAN+rVV10 single point with band energies, 6 runs (14 atoms, 32 k-points): from 22 s (bands at 91 k-points) to 59 s (bands at 320 k-points) on 16 vCPUs, summing to 4.4 min.", "BoltzTraP2, band interpolation and Boltzmann transport (14 atoms, 7 bands, 540 irreducible k-points): 11 s on 4 vCPUs (Intel Xeon).", "Together these used 71 vCPU-minutes."]}}